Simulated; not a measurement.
{"formula": "Ni13Al4Sb2Si2O28", "space_group": "C2/m", "property": "Mössbauer parameters", "of": {"nucleus": "121Sb"}, "method": {"name": "r²SCAN", "program": "dft", "known_error": "In our tests its isomer shifts missed 16 measured ones by 0.5 mm/s on average, and its quadrupole couplings missed 83 measured ones of various elements, three of them Sb's, by 10% in the median."}, "notes": ["The parameters are for atoms at rest. Velocities are for the γ ray of 37.13 keV. They are calculated without the U, on the structure and in the magnetic order that r²SCAN+U gave. The coupling is eQVzz, for the ground level's tabulated quadrupole moment Q of −543 mb (Stone, IAEA, INDC(NDS)-0833, 2021).", "The hyperfine field rests on the calculated magnetic order, leaves out its orbital and dipolar parts, and isn't given as a value. At Sb in Pd₂MnSb it was 15% too large (Phys. Rev. C 13, OSTI 7362589).", "The isomer shift is against InSb, from the density at the nucleus by a straight line that is fitted to the measured shifts of 16 sites. In our tests that line put InSb itself at +0.47 mm/s, and not at zero. How well it ranks similar crystals hasn't been tested.", "Spin–orbit coupling is left out, which can move the gradients at and beside Sb. In our tests it moved some heavy elements' by next to nothing, and Bi's in Bi₂Se₃ by over half.", "The gradients are those of the magnetic state, whose order, uneven filling of the orbitals or slight distortion can give a site a gradient or an asymmetry that the structure's symmetry forbids.", "Where the asymmetry is near 1, the signs and Vzz's axis say little.", "The remaining notes are on the crystal's structure and ground state.", "In our tests on oxides of divalent Mn or Ni, the gap in r²SCAN with a U was mostly too narrow, by up to 1.8 eV.", "r²SCAN+U can choose the wrong magnetic order, or give one to a crystal that really has none."], "caution": "The crystal's structure or ground state is in some doubt; see the notes after the results.", "values": {"sites": {"Sb": {"isomer_shift_mm_per_s": 6.91, "quadrupole_coupling_mm_per_s": 2.79, "Vzz_1e21_V_per_m2": -6.36, "asymmetry": 0.87, "Vzz_axis": "at 14° to its shortest bond (to O)", "contact_hyperfine_field_T": null}}}, "structure": {"cell": {"a": 5.371, "b": 22.493, "c": 8.696, "beta": 100.6}, "sites": [["Ni", "2a", 0, 0, 0], ["Ni", "4g", 0, 0.2872, 0], ["Ni", "4g", 0, 0.4279, 0], ["Ni", "8j", 0.2168, 0.1439, 0.6405], ["Ni", "8j", 0.222, 0.4305, 0.6454], ["Al", "8j", 0.2229, 0.2852, 0.6728], ["Sb", "4g", 0, 0.1402, 0], ["Si", "4i", 0.2349, 0, 0.6892], ["O", "4i", 0.068, 0, 0.3545], ["O", "4i", 0.3108, 0, 0.8795], ["O", "8j", 0.1066, 0.2773, 0.3652], ["O", "8j", 0.1555, 0.4401, 0.3848], ["O", "8j", 0.1675, 0.1492, 0.3996], ["O", "8j", 0.196, 0.2096, 0.1172], ["O", "8j", 0.1989, 0.0749, 0.1194], ["O", "8j", 0.2204, 0.3565, 0.1223]], "relaxed_in": "r²SCAN+U (U = 2.4 eV on Ni)", "starting_structure": "a calculated one from the Materials Project"}, "ground_state": {"method": "r²SCAN+U", "program": "dft", "energy_above_hull_meV_per_atom": 40, "magnetic_order": "ferrimagnetic", "kind_of_order_is_decided_in_this_method": false}, "notes_on_the_results": {"notes": ["At Sb the calculation gives a contact hyperfine field of +4.6 T, counted as positive along the crystal's net spin moment.", "By Löwdin's projections, Sb's valence shell holds 1.04 s and 1.79 p electrons, of which the p orbital along the axis of Vzz holds 0.60 electrons, and the two across it 0.59 each on average. These counts move charge from anions to cations, so they compare only between sites with like neighbours, and to about 0.03 electron. In our tests an imbalance of under 0.2 electron followed the gradient poorly. In a few test crystals an s electron was worth about −19 mm/s of shift, and a p electron +1.", "The remaining notes are on the crystal's structure and ground state.", "The magnetic order is undecided, since the lowest states are too close to rank with confidence.", "The electrons with a U may settle in several states, and this is the lowest that a search found in this cell."]}, "run_times": {"this_property": ["r²SCAN single point, 3 runs (49 atoms, spin-polarised): from 60 s (20 k-points) to 3.1 min (108 k-points) on 16 vCPUs (AMD EPYC), summing to 6.7 min.", "r²SCAN single point with electric field gradients (49 atoms, 108 k-points, spin-polarised): 2.7 min on 16 vCPUs (AMD EPYC).", "Together these used 2.5 vCPU-hours."]}}